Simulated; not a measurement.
{"series": "Ions by the loss of CO from Fe(CO)ₙ, in the gas", "what_changes": "the number of CO ligands, n", "about": "These values are gathered from the members' own records, and the series may have further members that aren't given here. A pair of members is compared in the methods that have both. The methods disagree on it if two put it in opposite orders, each by more than any stated margin, and it's otherwise too close to tell if one is within that margin. Signs are counted likewise. A percentage is null where the mean size is within the margin. Agreement between methods doesn't show that they're right.", "quantities": [{"quantity": "the threshold at 0 K of dissociative ionisation, in eV", "methods_and_checks": ["A threshold is the least energy that an electron has to bring for the parts at rest, with no barrier or resonance calculated, and a negative one means that the step gives out energy. Single points in PySCF, in a triple-zeta basis with diffuse functions (quadruple zeta for CCSD(T)), on ωB97X-D3(BJ) structures, with a shared spin–orbit shift and, unless the value is vertical, zero-point energy. A member may never have been made. Each ion has the lowest form that any start reached. Other isomers weren't searched for, and may lie lower. The check that follows covers only the members that are marked as within it. On 16 measured thresholds of dissociative ionisation (of halomethanes, three hydrides and three carbonyls), ωB97M-V is off by a mean of 0.25 eV (2.1%), which passes the limit of 3% that was set beforehand, as do its trends."], "members": [{"member": "e⁻ + Fe(CO) → Fe⁺ + CO + 2 e⁻", "note": "The methods disagree on the spin of Fe(CO): in CCSD(T) the triplet, at the anion's structure, is 0.06 eV below the relaxed quintet that is given, in electronic energy. The methods disagree on the spin of Fe(CO): the triplet is lower in ωB97M-V, by up to 0.18 eV. The relaxed Fe(CO) is taken as the quintet in every method. The methods disagree on the spin of Fe⁺: the quartet is lower in ωB97M-V, by up to 0.13 eV. The relaxed Fe⁺ is taken as the sextet in every method. Its own record has more doubts.", "ωB97M-V": 7.97, "PBE0-D3(BJ)": 8.22, "r²SCAN-D4": 8.9, "B2GP-PLYP-D3(BJ)": 8.11, "CCSD(T)": 7.96}, {"member": "e⁻ + Fe(CO)2 → Fe(CO)⁺ + CO + 2 e⁻", "note": "ωB97M-V is 0.59 eV from CCSD(T) for this value, so the main value is unsure. CCSD(T) is unsure, since its triples move it by 0.94 eV for this value. Its own record has more doubts.", "ωB97M-V": 7.75, "PBE0-D3(BJ)": 8.15, "r²SCAN-D4": 8.6, "B2GP-PLYP-D3(BJ)": 8.51, "CCSD(T)": 8.35}, {"member": "e⁻ + Fe(CO)3 → Fe(CO)2⁺ + CO + 2 e⁻", "note": "ωB97M-V is 0.60 eV from CCSD(T) for this value, so the main value is unsure. CCSD(T) is unsure, since its triples move it by 1.05 eV for this value. Its own record has more doubts.", "ωB97M-V": 7.41, "PBE0-D3(BJ)": 7.91, "r²SCAN-D4": 8.82, "B2GP-PLYP-D3(BJ)": 8.17, "CCSD(T)": 8.01}, {"member": "e⁻ + Fe(CO)4 → Fe(CO)3⁺ + CO + 2 e⁻", "note": "The methods disagree on the spin of Fe(CO)4: the singlet is lower in B2GP-PLYP-D3(BJ), by up to 1.11 eV. The relaxed Fe(CO)4 is taken as the triplet in every method. ωB97M-V is 0.87 eV from CCSD(T) for this value, so the main value is unsure. Its own record has more doubts.", "ωB97M-V": 7.89, "PBE0-D3(BJ)": 8.49, "r²SCAN-D4": 9.51, "B2GP-PLYP-D3(BJ)": 8.96, "CCSD(T)": 8.76}, {"member": "e⁻ + Fe(CO)5 → Fe(CO)4⁺ + CO + 2 e⁻", "note": "It's within the check. ωB97M-V's threshold for Fe(CO)4⁺ + CO is 0.86 eV (10%) below the measured value that our check had for this molecule. CCSD(T) is within 0.42 eV of it. The methods disagree on the spin of Fe(CO)4⁺: the quartet is lower in ωB97M-V, by up to 0.05 eV. The relaxed Fe(CO)4⁺ is taken as the doublet in every method. Its own record has more doubts.", "ωB97M-V": 8.29, "PBE0-D3(BJ)": 8.87, "r²SCAN-D4": 9.61, "B2GP-PLYP-D3(BJ)": 10.93, "CCSD(T)": 9.3}], "agreement": {"margin": 0.05, "all methods": {"on_each_member's_sign": {"agree": 5, "disagree": 0}, "on_each_pair's_order": {"agree": 6, "disagree": 4}}, "PBE0-D3(BJ) against ωB97M-V": {"on_each_member's_sign": {"agree": 5, "disagree": 0}, "on_each_pair's_order": {"agree": 9, "disagree": 1}, "mean_difference": 0.466, "mean_absolute_difference_as_percent_of_the_mean_size": 5.9, "mean_absolute_difference_in_changes_between_members_as_percent_of_their_mean_size": 44.4}, "r²SCAN-D4 against ωB97M-V": {"on_each_member's_sign": {"agree": 5, "disagree": 0}, "on_each_pair's_order": {"agree": 8, "disagree": 2}, "mean_difference": 1.23, "mean_absolute_difference_as_percent_of_the_mean_size": 15.6, "mean_absolute_difference_in_changes_between_members_as_percent_of_their_mean_size": 102.0}, "B2GP-PLYP-D3(BJ) against ωB97M-V": {"on_each_member's_sign": {"agree": 5, "disagree": 0}, "on_each_pair's_order": {"agree": 7, "disagree": 3}, "mean_difference": 1.07, "mean_absolute_difference_as_percent_of_the_mean_size": 13.7, "mean_absolute_difference_in_changes_between_members_as_percent_of_their_mean_size": 268.2}, "CCSD(T) against ωB97M-V": {"on_each_member's_sign": {"agree": 5, "disagree": 0}, "on_each_pair's_order": {"agree": 7, "disagree": 2, "too_close_to_tell": 1}, "mean_difference": 0.614, "mean_absolute_difference_as_percent_of_the_mean_size": 7.9, "mean_absolute_difference_in_changes_between_members_as_percent_of_their_mean_size": 116.7}}}, {"quantity": "the threshold at 0 K of dissociative attachment, with the electron on what remains, in eV", "methods_and_checks": ["A threshold is the least energy that an electron has to bring for the parts at rest, with no barrier or resonance calculated, and a negative one means that the step gives out energy. Single points in PySCF, in a triple-zeta basis with diffuse functions (quadruple zeta for CCSD(T)), on ωB97X-D3(BJ) structures, with a shared spin–orbit shift and, unless the value is vertical, zero-point energy. A member may never have been made. Each ion has the lowest form that any start reached. Other isomers weren't searched for, and may lie lower. Thresholds of attachment aren't checked against measurements."], "members": [{"member": "e⁻ + Fe(CO) → Fe⁻ + CO", "note": "The methods disagree on the spin of Fe(CO): in CCSD(T) the triplet, at the anion's structure, is 0.06 eV below the relaxed quintet that is given, in electronic energy. The methods disagree on the spin of Fe(CO): the triplet is lower in ωB97M-V, by up to 0.18 eV. The relaxed Fe(CO) is taken as the quintet in every method. ωB97M-V is 0.36 eV from CCSD(T) for this value, so the main value is unsure.", "ωB97M-V": -0.21, "PBE0-D3(BJ)": 0.32, "r²SCAN-D4": 0.7, "B2GP-PLYP-D3(BJ)": 0.25, "CCSD(T)": 0.15}, {"member": "e⁻ + Fe(CO)2 → Fe(CO)⁻ + CO", "note": "In the reference determinant of CCSD(T), Fe(CO)2 is a mixture of spins (⟨S²⟩ is 2.26, against 2.00 for a pure triplet), which makes CCSD(T) and B2GP-PLYP-D3(BJ) less sure. In ωB97M-V, Fe(CO)⁻ is a mixture of spins (⟨S²⟩ is 4.17, against 3.75 for a pure quartet), and no energy is corrected for that.", "ωB97M-V": 0.48, "PBE0-D3(BJ)": 0.6, "r²SCAN-D4": 0.64, "B2GP-PLYP-D3(BJ)": 1.18, "CCSD(T)": 0.45}, {"member": "e⁻ + Fe(CO)3 → Fe(CO)2⁻ + CO", "note": "The methods disagree on the spin of Fe(CO)2⁻: the quartet is lower in r²SCAN-D4, by up to 0.31 eV. The relaxed Fe(CO)2⁻ is taken as the doublet in every method. In the reference determinant of CCSD(T), Fe(CO)3 is a mixture of spins (⟨S²⟩ is 2.20, against 2.00 for a pure triplet), which makes CCSD(T) and B2GP-PLYP-D3(BJ) less sure. Its own record has more doubts.", "ωB97M-V": 0.26, "PBE0-D3(BJ)": 0.47, "r²SCAN-D4": 0.96, "B2GP-PLYP-D3(BJ)": 1.19, "CCSD(T)": 0.52}, {"member": "e⁻ + Fe(CO)4 → Fe(CO)3⁻ + CO", "note": "The methods disagree on the spin of Fe(CO)4: the singlet is lower in B2GP-PLYP-D3(BJ), by up to 1.11 eV. The relaxed Fe(CO)4 is taken as the triplet in every method. The methods disagree on the spin of Fe(CO)3⁻: the quartet is lower in B2GP-PLYP-D3(BJ), by up to 0.21 eV. The relaxed Fe(CO)3⁻ is taken as the doublet in every method. Its own record has more doubts.", "ωB97M-V": -0.09, "PBE0-D3(BJ)": -0.14, "r²SCAN-D4": -0.24, "B2GP-PLYP-D3(BJ)": 0.17, "CCSD(T)": -0.14}, {"member": "e⁻ + Fe(CO)5 → Fe(CO)4⁻ + CO", "note": "The double hybrid lies 1.88 eV outside the other functionals' range for this value. Either side may be wrong, as where one determinant describes a species badly. In the reference determinant of CCSD(T), Fe(CO)4⁻ is a mixture of spins (⟨S²⟩ is 1.12, against 0.75 for a pure doublet), which makes CCSD(T) and B2GP-PLYP-D3(BJ) less sure.", "ωB97M-V": -0.59, "PBE0-D3(BJ)": -0.6, "r²SCAN-D4": -0.72, "B2GP-PLYP-D3(BJ)": 1.29, "CCSD(T)": -0.51}], "agreement": {"margin": 0.05, "all methods": {"on_each_member's_sign": {"agree": 2, "disagree": 3}, "on_each_pair's_order": {"agree": 3, "disagree": 7}}, "PBE0-D3(BJ) against ωB97M-V": {"on_each_member's_sign": {"agree": 4, "disagree": 1}, "on_each_pair's_order": {"agree": 9, "disagree": 1}, "mean_difference": 0.16, "mean_absolute_difference_as_percent_of_the_mean_size": 56.4, "mean_absolute_difference_in_changes_between_members_as_percent_of_their_mean_size": 52.9}, "r²SCAN-D4 against ωB97M-V": {"on_each_member's_sign": {"agree": 4, "disagree": 1}, "on_each_pair's_order": {"agree": 7, "disagree": 3}, "mean_difference": 0.298, "mean_absolute_difference_as_percent_of_the_mean_size": 125.8, "mean_absolute_difference_in_changes_between_members_as_percent_of_their_mean_size": 113.0}, "B2GP-PLYP-D3(BJ) against ωB97M-V": {"on_each_member's_sign": {"agree": 2, "disagree": 3}, "on_each_pair's_order": {"agree": 4, "disagree": 5, "too_close_to_tell": 1}, "mean_difference": 0.846, "mean_absolute_difference_as_percent_of_the_mean_size": 259.5, "mean_absolute_difference_in_changes_between_members_as_percent_of_their_mean_size": 142.1}, "CCSD(T) against ωB97M-V": {"on_each_member's_sign": {"agree": 4, "disagree": 1}, "on_each_pair's_order": {"agree": 8, "disagree": 2}, "mean_difference": 0.124, "mean_absolute_difference_as_percent_of_the_mean_size": 47.9, "mean_absolute_difference_in_changes_between_members_as_percent_of_their_mean_size": 42.5}}}]}